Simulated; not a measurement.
{"what": "The passage of one Cr atom through monolayer 1H-MoSe₂ with one Se vacancy in the upper face.", "series": ["Metals through monolayer 1H-MoSe₂ with one Se vacancy in the upper face (the metal changes)", "Cr through openings in monolayer 1H-MoSe₂ (the opening changes)", "Cr through sheets with one chalcogen vacancy in the upper face (the sheet changes)"], "method": "Plane-wave PAW DFT in our DFT code, with a smooth cutoff about 480 eV, Gaussian smearing of 0.01 eV, a dipole correction and a search for lower electronic states at each minimum and top. Structures, and every value that names no other method, are from r²SCAN+rVV10 on Γ alone, at its own lattice constant. The values of HSE06+rVV10, rev-vdW-DF2, RPBE are single points at those structures, and not their own minima or saddles. HSE06's rVV10 has our DFT code's own fitted damping. RPBE has no dispersion. Each value under energies includes the change that r²SCAN+rVV10 gave on a Γ-centred 3×3 k-mesh. The periodic cell is neutral, with one guest, and the sheet free-standing, with no substrate, metal film or field. Energies are static, with no zero-point or thermal terms, and with collinear spin and no spin–orbit coupling.", "search": "The learned potential PET-MAD-S 1.6 proposed the structures: it dropped the atom on up to ten spots of each face (or of one, where they're alike) and put it at 16 random places in the sheet, all within 2.5 Å of the defect's middle, and relaxed 14 ways through, of which 1 had its minima relaxed in DFT. The minima and tops given here were then relaxed in r²SCAN+rVV10, with every atom free and the cell fixed, the tops by a climbing elastic band. The atom was also dropped into the widest channel in r²SCAN+rVV10 itself. The path is the lowest over all those hops, which may be joined through copies by symmetry. Hops that looked far lower than the highest weren't climbed. No path was tried on which the atom stays behind in place of one of the sheet's, so a lower route may exist.", "lab_check": "The barriers are unchecked, as we found no measured one for a metal's passage through a known opening. Against related measurements, mostly on supported sheets or bulk crystals, r²SCAN+rVV10 missed two of our marks. Taking a top under the free atom's energy plus 0.3 eV as passable, it gave 4 of 5 reported outcomes (3 of them inferred with DFT's help), but not the only one that was blocked, Au at bilayer silica. For K on graphene it gave a binding 46% (0.46 eV) stronger, and a height just over 7% lower, than those on graphite, against marks of 25% and 7%. It met our marks on 6 bond lengths in graphene's holes (1.2% off on average; 4 are EXAFS fits of N-doped carbon powders) and on adatoms' sites and magnetism (5 of 6 right, but not Co's site).", "known_errors": "The search can miss a lower path or minimum. A second one, with other random starts and twice the effort, moved 5 of 58 random cases' barriers by over 0.1 eV: one down by 0.4 eV (53%), and four up by 8 to 14%. Another learned potential led DFT to a barrier over 0.1 eV lower in 2 of 27 (by 4 to 5%), and to such a deeper minimum in 1 of 28 (by 7% of its binding). Cells about twice as large moved 10 barriers by 0.05 eV on average (1.5% of their mean, but 45% of the smallest), and their binding energies by up to 7%, though the cases that depend most on the k-mesh weren't among them. In 4 cases VASP, on the same structures, differed by up to 0.02 eV in the barrier (at most 8%) and up to 0.13 eV in the binding energy (29% of that one).", "definitions": "A minimum counts if the guest has pulled none of the sheet's atoms from its place and lies within 3.3 Å of the defect's axis, or else only where no other was found. A landing is the lowest such one that an atom dropped from that side relaxed into, which can lie within the sheet, or at which the proposed paths stopped at over 2.2 Å from the middle on that side, if the way from there has the same top. A barrier is the path's top over that landing, so it leaves out the energy to get away again afterwards. The binding energy is the free atom's and the empty sheet's, less that of the deepest minimum that counts, which needn't lie on the path. A height is over the sheet's middle plane, as that lies about the atom. The solid metal is antiferromagnetic bcc Cr.", "empty_sheet": {"cell": "Mo27Se53", "unstrained_lattice_constant_A": 3.304, "faces_are_alike": false, "widest_straight_channel_radius_to_the_nuclei_A": 1.83, "cell_moment_muB": {"r²SCAN+rVV10": 0.0, "HSE06+rVV10": 0.0, "rev-vdW-DF2": 0.0, "RPBE": 0.0}, "highest_filled_and_lowest_empty_level_from_the_upper_vacuum_eV": {"r²SCAN+rVV10": [-5.6, -4.42], "HSE06+rVV10": [-5.84, -4.23]}, "about": "This is the lowest form that was found from starts near the plain cut. One whose atoms have hopped to other sites could be lower.", "largest_move_as_the_opening_relaxed_A": 0.16}, "free_atom_moment_muB": {"r²SCAN+rVV10": 6.0, "HSE06+rVV10": 6.0, "rev-vdW-DF2": 6.0, "RPBE": 6.0}, "outcome": "In r²SCAN+rVV10 the cell's moment is 4 μB at the upper landing and 2 at the top, so the barrier assumes that the spin changes freely on the way.", "energies": {"barrier_from_above_eV": {"r²SCAN+rVV10": 3.06, "HSE06+rVV10": 3.54, "rev-vdW-DF2": 2.51, "RPBE": 2.73}, "barrier_from_below_eV": {"r²SCAN+rVV10": 1.67, "HSE06+rVV10": 2.19, "rev-vdW-DF2": 0.98, "RPBE": 1.29}, "binding_energy_eV": {"r²SCAN+rVV10": 2.92, "HSE06+rVV10": 3.02, "rev-vdW-DF2": 2.91, "RPBE": 2.31}, "top_over_the_free_atom_eV": {"r²SCAN+rVV10": 0.14, "HSE06+rVV10": 0.52, "rev-vdW-DF2": -0.4, "RPBE": 0.42}, "deepest_minimum_over_the_solid_metal_eV": {"r²SCAN+rVV10": 0.83}, "top_over_the_solid_metal_eV": {"r²SCAN+rVV10": 3.89}, "deepest_minimum_over_an_adatom_on_the_perfect_sheet_eV": {"r²SCAN+rVV10": -1.77, "HSE06+rVV10": -1.99, "rev-vdW-DF2": -1.77, "RPBE": -1.67}, "top_over_an_adatom_on_the_perfect_sheet_eV": {"r²SCAN+rVV10": 1.29, "HSE06+rVV10": 1.55, "rev-vdW-DF2": 0.75, "RPBE": 1.06}}, "agreement": {"barrier_from_above": "The 4 functionals span 1.03 eV (34% of r²SCAN+rVV10's value), and agree on the sign.", "binding_energy": "The 4 functionals span 0.71 eV (24% of r²SCAN+rVV10's value), and agree on the sign.", "top_over_the_free_atom": "The 4 functionals span 0.92 eV (657% of r²SCAN+rVV10's value), and differ in sign."}, "rates": {"about": "log₁₀ of the passages a second of an atom at the upper landing, by Arrhenius's law with an assumed, and not calculated, attempt frequency of 10¹³ per second. It leaves out getting away on the far side, and the atom's leaving by easier ways.", "at_100_C": {"r²SCAN+rVV10": -28.3, "HSE06+rVV10": -34.8, "rev-vdW-DF2": -20.9, "RPBE": -23.9, "spread_in_decades": 13.9}, "at_400_C": {"r²SCAN+rVV10": -9.9, "HSE06+rVV10": -13.5, "rev-vdW-DF2": -5.8, "RPBE": -7.4, "spread_in_decades": 7.7}}, "landing_from_above": {"height_A": 2.02, "nearest_neighbours_A": {"Mo": [2.71, 2.73, 2.88]}, "guest_hirshfeld_moment_muB": 4.11, "guest_bader_charge_e": 0.66, "largest_move_of_a_sheet_atom_A": 0.11, "cell_moment_muB": {"r²SCAN+rVV10": 4.0, "HSE06+rVV10": 4.0, "rev-vdW-DF2": 4.0, "RPBE": 4.0}, "highest_filled_and_lowest_empty_level_from_the_upper_vacuum_eV": {"r²SCAN+rVV10": [-5.06, -4.5], "HSE06+rVV10": [-5.4, -4.3]}}, "landing_from_below": {"height_A": -3.14, "nearest_neighbours_A": {"Se": [2.49, 2.5, 2.51], "Mo": [3.1]}, "guest_hirshfeld_moment_muB": 4.43, "guest_bader_charge_e": 0.82, "largest_move_of_a_sheet_atom_A": 0.15, "cell_moment_muB": {"r²SCAN+rVV10": 6.0, "HSE06+rVV10": 6.0, "rev-vdW-DF2": 6.0, "RPBE": 6.0}, "highest_filled_and_lowest_empty_level_from_the_upper_vacuum_eV": {"r²SCAN+rVV10": [-4.97, -4.35], "HSE06+rVV10": [-5.43, -4.14]}}, "top_of_the_path": {"height_A": 0.51, "nearest_neighbours_A": {"Se": [2.29, 2.33, 2.51], "Mo": [2.31, 2.77, 2.81]}, "guest_hirshfeld_moment_muB": 2.33, "guest_bader_charge_e": 0.79, "sheet_bonds_opened": ["Mo–Se from 2.52 to 4.51 Å", "Mo–Se from 2.51 to 3.52 Å"], "sheet_bonds_made": ["Mo–Se from 4.05 to 2.68 Å", "Mo–Se from 4.09 to 2.83 Å"], "largest_move_of_a_sheet_atom_A": 1.37, "cell_moment_muB": {"r²SCAN+rVV10": 2.0, "HSE06+rVV10": 2.0, "rev-vdW-DF2": 2.0, "RPBE": 2.0}, "highest_filled_and_lowest_empty_level_from_the_upper_vacuum_eV": {"r²SCAN+rVV10": [-5.3, -4.85], "HSE06+rVV10": [-5.61, -4.78]}, "energy_of_bending_the_sheet_alone_eV": 4.58}, "path": {"about": "From above to below, in r²SCAN+rVV10, without the finer mesh. Energies count from the landing from above, and the images' include the smearing's entropy.", "steps": [{"minimum_eV": 0.0, "height_A": 2.02, "nearest_neighbours_A": {"Mo": [2.71, 2.73, 2.88]}}, {"hop": "climbed", "top_eV": 3.03, "images_height_A": [2.02, 2.0, 1.81, 1.49, 1.17, 0.93, 0.51, 0.23, 0.02], "images_eV": [0.0, 0.09, 1.52, 2.55, 2.78, 2.95, 3.03, 2.65, 2.39], "images_cell_moment_muB": [4.0, 4.0, 4.0, 2.0, 2.0, 2.0, 2.0, 2.0, 2.0]}, {"minimum_eV": 2.39, "height_A": 0.02, "nearest_neighbours_A": {"Se": [2.33, 2.33, 2.52, 2.58], "Mo": [2.39, 2.7, 2.91, 3.07]}}, {"hop": "climbed", "top_eV": 2.9, "images_height_A": [0.02, 0.12, 0.06, -0.19, -0.34], "images_eV": [2.39, 2.9, 2.86, 2.08, 1.62], "images_cell_moment_muB": [2.0, 0.0, 0.0, 2.0, 0.0]}, {"minimum_eV": 1.62, "height_A": -0.34, "nearest_neighbours_A": {"Se": [2.35, 2.39, 2.43, 2.48, 2.58], "Mo": [2.38, 2.93, 3.05]}}, {"hop": "climbed", "top_eV": 2.68, "images_height_A": [-0.34, -0.42, -0.92, -1.47, -2.0, -2.74, -3.14], "images_eV": [1.62, 1.68, 2.29, 2.08, 2.68, 1.94, 1.39], "images_cell_moment_muB": [0.0, 2.0, 2.0, 2.0, 4.0, 4.0, 6.0], "its_dips_relaxed": [{"minimum_eV": 2.08, "height_A": -1.44, "nearest_neighbours_A": {"Mo": [2.14], "Se": [2.28, 2.28, 2.45]}}]}, {"minimum_eV": 1.39, "height_A": -3.14, "nearest_neighbours_A": {"Se": [2.49, 2.5, 2.51], "Mo": [3.1]}}], "crosses_this_far_from_the_axis_A": 2.7}, "structures": {"about": "Cartesian positions in Å, from r²SCAN+rVV10, of the guest and of 24 of the sheet's atoms about its way.", "cell": [[14.866, 8.583, 0.0], [-14.866, 8.583, 0.0], [0.0, 0.0, 17.0]], "empty": ["Mo 3.26 -1.88 -0.04", "Mo 1.57 0.90 -0.10", "Se 3.19 0.00 1.62", "Se 3.29 0.02 -1.70", "Se -4.94 2.85 1.67", "Se -4.96 2.86 -1.64", "Mo -1.57 0.90 -0.10", "Se 0.00 0.00 -1.81", "Mo -3.29 3.79 0.00", "Se -1.60 2.76 1.62", "Se -1.66 2.84 -1.70", "Mo 0.00 3.77 -0.04", "Se 1.60 2.76 1.62", "Se 1.66 2.84 -1.70", "Se 0.00 5.67 1.65", "Mo -3.26 -1.88 -0.04", "Se -1.59 -2.76 1.62", "Se -1.63 -2.86 -1.70", "Mo 0.00 -1.81 -0.10", "Se 1.59 -2.76 1.62", "Se 1.63 -2.86 -1.70", "Mo -4.93 0.95 0.00", "Se -3.19 0.00 1.62", "Se -3.29 0.02 -1.70"], "landing_from_above": ["Cr -0.03 0.27 1.91", "Mo 3.29 -1.89 -0.04", "Mo 1.66 0.91 -0.13", "Se 3.23 -0.01 1.62", "Se 3.35 -0.01 -1.73", "Se -4.94 2.85 1.66", "Se -4.96 2.86 -1.65", "Mo -1.67 0.92 -0.14", "Se 0.00 0.01 -1.78", "Mo -3.29 3.80 0.00", "Se -1.60 2.75 1.62", "Se -1.66 2.89 -1.72", "Mo 0.00 3.79 -0.03", "Se 1.60 2.75 1.62", "Se 1.66 2.88 -1.71", "Se 0.00 5.68 1.66", "Mo -3.29 -1.89 -0.04", "Se -1.61 -2.75 1.63", "Se -1.64 -2.86 -1.69", "Mo 0.01 -1.82 -0.08", "Se 1.61 -2.76 1.63", "Se 1.64 -2.86 -1.69", "Mo -4.95 0.94 -0.01", "Se -3.23 -0.01 1.62", "Se -3.35 -0.02 -1.74"], "landing_from_below": ["Cr -1.69 0.98 -3.28", "Mo 3.28 -1.89 -0.03", "Mo 1.65 0.89 -0.13", "Se 3.20 0.00 1.63", "Se 3.35 0.01 -1.72", "Se -4.94 2.85 1.65", "Se -4.98 2.87 -1.67", "Mo -1.65 0.91 -0.19", "Se 0.06 -0.02 -1.82", "Mo -3.31 3.81 -0.02", "Se -1.61 2.74 1.55", "Se -1.66 2.96 -1.75", "Mo 0.02 3.79 -0.05", "Se 1.61 2.75 1.59", "Se 1.68 2.86 -1.71", "Se 0.01 5.67 1.66", "Mo -3.28 -1.91 -0.05", "Se -1.59 -2.75 1.61", "Se -1.63 -2.88 -1.70", "Mo 0.01 -1.82 -0.10", "Se 1.60 -2.75 1.63", "Se 1.64 -2.88 -1.69", "Mo -4.96 0.96 -0.03", "Se -3.20 0.00 1.57", "Se -3.40 -0.04 -1.77"], "top_of_the_path": ["Cr -1.67 1.69 0.56", "Mo 3.37 -1.93 -0.15", "Mo 1.61 0.81 -0.13", "Se 3.21 -0.09 1.58", "Se 3.36 0.04 -1.74", "Se -5.01 2.87 1.74", "Se -4.90 2.93 -1.57", "Mo -1.51 -0.45 -0.31", "Se 0.21 -0.09 -2.04", "Mo -3.33 3.93 0.20", "Se -1.66 3.31 2.17", "Se -1.67 2.88 -1.43", "Mo -0.03 3.89 0.19", "Se 1.59 2.66 1.67", "Se 1.57 2.87 -1.57", "Se 0.03 5.86 1.78", "Mo -3.57 -1.98 -0.11", "Se -1.49 -2.54 1.37", "Se -1.68 -2.84 -1.80", "Mo 0.39 -2.05 -0.38", "Se 1.73 -2.84 1.52", "Se 1.92 -3.03 -1.99", "Mo -5.00 0.99 0.01", "Se -3.27 0.04 1.58", "Se -3.49 -0.08 -1.81"]}, "run_times": ["relaxation with r²SCAN+rVV10 in our DFT code (3 atoms): 7 s on 8 vCPUs (AMD EPYC).", "starting structures, relaxed by the learned potential PET-MAD-S 1.6 (80 atoms): 46 s on 4 vCPUs (AMD EPYC).", "r²SCAN+rVV10 relaxations in our DFT code, with searches for lower electronic states, 27 runs (80 to 81 atoms): 147 to 1,319 s each on 16 vCPUs (AMD EPYC).", "a search for resting places and paths, by the learned potential PET-MAD-S 1.6 (81 atoms): 2,339 s on 8 vCPUs (AMD EPYC).", "r²SCAN+rVV10 climbing elastic band in our DFT code, with a search for lower electronic states at its top, 3 runs (81 atoms): 2,454 to 3,687 s each on 16 vCPUs (AMD EPYC).", "single points in our DFT code, with searches for lower electronic states, by r²SCAN+rVV10, rev-vdW-DF2, RPBE, 5 runs (1 to 81 atoms): 35 to 1,942 s each on 16 vCPUs (AMD EPYC).", "HSE06+rVV10 single point in our DFT code, started from r²SCAN+rVV10's, with searches for lower electronic states, 5 runs (1 to 81 atoms): 17 to 97 s each on one H200.", "single points in our DFT code, with searches for lower electronic states, by r²SCAN+rVV10 (80 atoms): 481 s on 16 vCPUs (AMD EPYC).", "r²SCAN+rVV10 relaxation of the solid metal in our DFT code (2 atoms): 10 s on 8 vCPUs (AMD EPYC)."]}